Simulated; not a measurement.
{"formula": "LaNi2Al3", "space_group": "Cmcm", "property": "dilute substitutional solute", "of": {"solute": "Si"}, "method": {"name": "r²SCAN supercell, relaxed in a fixed cell and corrected for its strain", "program": "dft", "known_error": "In pure non-magnetic metals, plain r²SCAN missed 22 measured heats of solution by 0.13 eV on average and up to 0.5, 32 changes of volume by 0.6 Å³ and up to 3.8, with transition metals' the worst, and 18 bindings with a vacancy by 0.07 eV and up to 0.2, and all three heats at saturation were 0.3 to 0.7 eV too high; no compound was checked."}, "notes": ["One atom of Si took the place of one of Al or Ni or La in a supercell of 48 atoms that repeats every 9.3 Å, and the atoms were relaxed in the fixed cell. Each of four unlike sites was calculated.", "An element's sites are numbered in the order in which the structure lists them."], "caution": "Some of these results are doubtful; see the notes after them.", "values": {"replaces": "Al", "site": ["Al", "8g", 0.1993, 0.7772, 0.25], "heat_of_solution_from_its_element_eV": -1.24, "chemical_potential_of_the_replaced_atom_for_that_heat_from_its_element_eV": -0.96, "heat_of_solution_at_saturation_eV": 0.21, "change_of_volume_Å3_per_solute_atom": -4.0}, "structure": {"cell": {"a": 10.213, "b": 7.765, "c": 5.098}, "sites": [["La", "4c", 0, 0.1499, 0.25], ["Ni", "8e", 0.3014, 0, 0], ["Al", "4c", 0, 0.5623, 0.25], ["Al", "8g", 0.1993, 0.7772, 0.25]], "relaxed_in": "r²SCAN", "starting_structure": "a measured one from the Crystallography Open Database"}, "ground_state": {"method": "r²SCAN", "program": "dft", "energy_above_hull_meV_per_atom": 0, "magnetic_order": "none"}, "notes_on_the_results": {"notes": ["Its heat of solution on Al2 is −1.24 eV, counted from Si (space group Fd-3m), so dissolving it gives off heat. That is for the growth of the host that favours the solute most, with a chemical potential, counted from the element at 0 K, of −0.96 eV for Al, in equilibrium with solid LaNi₂Al from Alexandria. The heat would be −1.04 eV on Al1, 0.05 eV on Ni and 1.77 eV on La, in the growth that favours each. So those differences needn't be site preferences. The Si prefers the site of Al2 to that of Ni by 1.76 eV where the host is grown poorest in Al, the site of Al2 to that of Ni by 0.90 eV where it is poorest in Ni, and the site of Al2 to that of Ni by 0.99 eV where it is poorest in La. At saturation the heat on Al2 is 0.21 eV, with chemical potentials, counted from the elements at 0 K, of −1.07 eV for Si and −0.58 eV for Al, in equilibrium with solid NiAl from the Materials Project and solid La₂NiSi₃ (structure by analogy). That heat depends on how stable solid La₂NiSi₃ really is, for which only a predicted structure was used. The higher the heat at saturation, the less dissolves.", "With the Si on Al2, relaxing moves the nearest atoms: 4 Ni by 0.06 Å inwards on average; 3 Al by under 0.01 Å on average. The Si ends 0.02 Å off the site, and as nearest neighbours has 4 Ni at 2.33 to 2.44 Å and 3 Al at 2.59 to 2.80 Å. By the cell's stress and the host's bulk modulus, each atom of Si would shrink the crystal by 4.0 Å³, or 24% of a mean atom's volume. This state has no moments, and no run started with one on the solute.", "On Al1 the Si would change the volume by −3.3 Å³, and has 4 Ni at 2.37 Å and 4 Al at 2.60 to 2.75 Å. On Ni it would change the volume by +5.5 Å³, and has 2 Ni at 2.41 Å and 6 Al at 2.48 to 2.63 Å. On La it would change the volume by −1.4 Å³, ends 1.35 Å off the site, and has 2 Ni at 2.37 Å and 2 Al at 2.56 to 2.58 Å.", "No site between the atoms was calculated. Each cell was relaxed again after the Si had been pushed 0.3 Å off its place, so that no symmetry could hold it. That lowered the cell's energy by 1.02 eV for the lone Si on La, and the results above are for that form. A lower form may still have been missed. Zero-point motion and the entropy of vibrations are left out.", "The remaining notes are on the crystal's structure and ground state.", "Learned potentials relaxed some other structures of this formula and put them higher, and DFT didn't calculate them, so one may still be lower."]}, "run_times": {"this_property": ["Choice of a supercell: 2 s on 16 vCPUs (Intel Xeon).", "r²SCAN single point (12 atoms, 768 k-points): 36 s on 4 vCPUs (Intel Xeon 6975P-C).", "r²SCAN single point, 12 runs: from 12 s (12 atoms, 768 k-points) to 3.5 min (48 atoms, 192 k-points) on 16 vCPUs (AMD EPYC), summing to 14 min.", "r²SCAN relaxation in a fixed cell, 13 runs (48 atoms, 3×3×3 k-mesh): from 16 s (4 steps) to 82 s (12 steps) on 16 vCPUs (AMD EPYC), summing to 8.7 min.", "Together these used 6.0 vCPU-hours.", "Its runs, timed or not, include those on the perfect crystal, but not any shared ones behind its elements' energies and its competing phases."]}}